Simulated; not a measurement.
{"material": "amorphous SiO₂/largely crystalline HfO₂ with an oxide layer of 50% P and 50% W", "family": "dipole layers between amorphous silica and largely crystalline hafnia", "design": {"dopant": "W", "codopant": "P", "share": 50}, "added_cations_1e14_per_cm2": {"P": 3.63, "W": 3.63}, "method": "Learned potentials made this structure. NEP89 quenched the two films, and PET-MAD relaxed them, and then, with every mass set to 25 u, melted the middle of the stack at 5000 K, held it at 3200 K for 4.5 ps, cooled it to 1400 K in 9 ps and then to 100 K, and relaxed it. r²SCAN at 500 eV (PAW, Γ point, dipole correction) then relaxed it for up to 12 steps, towards 0.12 eV/Å. Atoms tagged 0 stayed where the potentials put them, and those tagged 2 moved as one body. The undoped stacks' and crystalline oxides' values were calculated beforehand in the DFT code, with the same PAW files. A threshold shift is the vacuum step of a blank, which is the same stack with a layer of HfO₂, less this stack's. In trials with P alone, no chain of bonds joined the silica to the hafnia in 3 of 16 cells. The shift of such a cell is that of two separate faces with the oxide between them, and not of a bonded gate stack.", "check_against_measurements": "This method missed its check: for six elements, differences between mean shifts were 0.32 V off, where 0.25 was allowed and predicting no change gives 0.44. That supports a large change's direction, and not its size. The other quantities are unchecked. No measured shift was compared for P. No measured shift was compared for W.", "limits": "There is no silicon channel, gate metal or fixed charge, and the layer was put at the interface by hand. The potentials have no explicit long-range electrostatics. PET-MAD's energies favour large dipoles more than r²SCAN's do, so it probably exaggerates differences between layers. The slab's free faces can set its gap. The melt's height is fixed by an assumed volume for each oxide, which the added thickness mostly repeats.", "note": "This is one small glass. Its step scatters from glass to glass by 0.6 to 1.2 V, depending on the layer, so only the mean of many is a prediction. A state's shares are as the DFT code divides it among the atoms, and another division would give other shares.", "zero_of_the_shifts": "The blank only adds HfO₂ to HfO₂, which should shift nothing, yet its vacuum step lies 0.26 ± 0.05 V from that of the stack with no layer, for an unknown cause. So the zero of these shifts is unsure by about that much, and those from the blank were mostly more negative than the measured ones.", "threshold_shift_of_all_cells_V": {"mean": -0.335, "standard_error": 0.097, "cells": 124, "mean_from_the_stack_with_no_layer": -0.058}, "r2SCAN": {"vacuum_step_hafnia_less_silica_eV": -0.766, "slab_gap_eV": 2.689, "highest_filled_state_shares": {"O": 0.95, "Si": 0.0, "Hf": 0.05, "W": 0.0, "P": 0.0}, "lowest_empty_state_shares": {"O": 0.39, "Si": 0.01, "Hf": 0.04, "W": 0.56, "P": 0.0}, "threshold_shift_V": -0.759, "largest_force_left_eV_per_angstrom": 0.089, "dopants": {"P": {"effective_coordination_number": 3.97, "oxygen_bond_angstrom": 1.54, "share_of_its_oxygens_on_Si": 0.12, "share_of_its_oxygens_on_Hf": 0.88}, "W": {"effective_coordination_number": 4.65, "oxygen_bond_angstrom": 1.839, "share_of_its_oxygens_on_Si": 0.41, "share_of_its_oxygens_on_Hf": 0.29}}, "Si_O_Si_bridges": 42, "oxygens_on_one_Si": 12, "O_O_bonds": 0}, "structure_from_the_learned_potentials": {"cell_angstrom": [10.5, 10.5, 31.0], "elements": "O Si Si O O O Si O O O O Si O Si Si O Si Si O O O Si Si O O O O O O O O O Si O O O Si Si O O O Si O O O O Si O Si O Si O O O O Si O O Si Si O O Si Si O O Si O Si O O O Hf O O Hf O O Hf O O O Hf Hf Hf O O Hf O O Hf O O Hf O O O Hf O O O O O O Hf Hf O O O O O O O O O O O Hf Hf O O O O O O Hf Hf O O Hf O O Hf Hf Hf O O O O Hf O Hf Hf Hf O O W O P W O O O O O O P O O P O W O O O O O O W O P O O O", "tags": "110111100111101011111011101101111001010000000011000001100111110010010000122122112221122122111222111111122111211212221221112122122211222221111221111111111111111111111111111111", "positions_angstrom": [[1.483, 2.529, 9.878], [1.816, 8.212, 9.627], [0.545, 3.571, 9.07], [0.808, 1.751, 12.406], [10.207, 4.347, 10.228], [6.982, 2.764, 12.208], [7.193, 2.53, 10.632], [4.433, 6.752, 5.483], [5.133, 9.379, 5.979], [9.556, 10.102, 11.147], [4.859, 5.473, 9.718], [9.324, 5.427, 11.029], [7.558, 1.655, 17.397], [8.955, 9.348, 7.119], [7.072, 9.973, 14.504], [5.259, 4.156, 5.539], [0.663, 7.392, 12.093], [7.171, 7.807, 16.778], [2.101, 6.789, 12.571], [5.912, 1.703, 10.148], [8.135, 5.071, 12.039], [8.358, 6.497, 8.373], [3.488, 10.191, 11.362], [4.147, 4.964, 17.168], [2.262, 3.887, 12.061], [4.256, 7.725, 7.92], [8.81, 6.509, 9.932], [10.355, 5.991, 12.161], [6.817, 6.023, 8.297], [10.462, 8.504, 13.007], [6.202, 6.749, 16.102], [3.285, 9.659, 15.154], [5.884, 0.163, 9.676], [9.848, 2.943, 8.095], [9.446, 10.3, 8.333], [7.941, 9.503, 13.215], [4.066, 5.213, 5.917], [1.952, 2.425, 11.461], [5.896, 3.523, 7.949], [5.955, 1.586, 6.024], [10.474, 4.151, 5.806], [6.244, 3.152, 6.403], [1.408, 8.662, 8.156], [2.59, 8.597, 5.916], [10.284, 9.016, 6.194], [8.441, 7.936, 7.693], [7.288, 4.142, 13.028], [8.519, 1.718, 10.157], [6.064, 0.06, 6.637], [7.864, 3.404, 6.217], [1.165, 8.214, 6.623], [2.559, 4.74, 5.469], [1.379, 4.453, 7.972], [7.322, 9.937, 9.777], [3.143, 1.263, 11.517], [1.242, 4.994, 6.421], [0.971, 6.608, 6.452], [2.621, 6.795, 9.594], [9.479, 9.763, 12.735], [8.79, 0.137, 9.818], [4.929, 9.908, 10.709], [7.192, 4.015, 9.983], [9.262, 3.897, 6.881], [3.867, 6.323, 8.71], [2.471, 9.488, 10.344], [5.434, 0.229, 8.137], [4.122, 8.143, 6.322], [0.564, 7.861, 10.562], [6.134, 4.733, 9.01], [9.126, 5.378, 7.523], [7.634, 10.082, 6.48], [3.843, 5.244, 7.516], [5.033, 5.466, 15.227], [5.54, 7.693, 23.714], [5.538, 10.416, 23.521], [3.332, 0.731, 16.474], [9.039, 7.692, 23.713], [7.291, 5.207, 25.475], [6.527, 0.158, 18.198], [7.306, 1.179, 21.903], [9.042, 10.416, 23.521], [0.288, 2.766, 25.525], [9.039, 3.914, 25.102], [8.79, 5.014, 21.36], [8.922, 10.49, 21.355], [3.788, 5.207, 25.476], [9.037, 2.442, 23.713], [3.878, 7.376, 19.969], [3.788, 8.015, 25.528], [7.289, 2.765, 25.531], [0.302, 7.519, 20.105], [5.161, 8.773, 20.538], [5.29, 0.902, 19.593], [9.04, 9.163, 25.104], [0.29, 8.015, 25.527], [0.29, 10.458, 25.478], [7.339, 9.04, 21.898], [2.083, 4.963, 21.348], [1.757, 1.729, 20.064], [5.616, 6.312, 19.848], [8.894, 6.779, 19.741], [7.294, 6.371, 21.797], [3.322, 8.039, 18.047], [0.288, 5.208, 25.476], [2.04, 3.913, 25.102], [7.09, 7.903, 20.292], [2.045, 6.418, 20.009], [6.125, 3.536, 15.853], [7.289, 10.456, 25.478], [4.045, 1.06, 21.836], [9.668, 2.082, 15.617], [9.041, 5.167, 23.518], [3.788, 3.714, 21.543], [2.04, 10.416, 23.521], [5.54, 5.167, 23.519], [5.54, 2.442, 23.715], [3.607, 2.488, 17.603], [5.54, 3.914, 25.102], [7.289, 6.578, 24.002], [0.356, 3.56, 21.041], [6.608, 8.472, 18.15], [0.228, 6.098, 21.735], [2.04, 2.441, 23.713], [10.141, 8.956, 21.138], [3.789, 2.766, 25.528], [3.789, 1.327, 24.004], [5.56, 4.87, 21.366], [7.29, 8.015, 25.53], [2.038, 5.167, 23.519], [2.039, 9.163, 25.103], [9.692, 1.516, 19.848], [7.71, 9.976, 19.726], [0.288, 6.577, 24.001], [5.54, 9.163, 25.104], [0.288, 1.327, 24.003], [2.039, 7.693, 23.711], [3.789, 10.457, 25.479], [2.304, 8.983, 20.027], [2.252, 10.338, 17.841], [3.731, 2.15, 20.226], [0.523, 3.706, 13.982], [7.288, 1.327, 24.004], [3.789, 6.578, 24.001], [5.778, 10.48, 21.474], [8.596, 4.346, 19.425], [7.206, 1.061, 14.844], [1.738, 5.189, 13.582], [8.57, 4.144, 16.79], [4.137, 8.923, 14.127], [9.065, 5.375, 18.012], [1.924, 1.56, 15.126], [3.478, 9.309, 12.752], [0.266, 5.457, 18.084], [5.075, 3.639, 19.233], [0.868, 6.03, 14.794], [6.032, 4.954, 13.612], [0.374, 2.034, 20.641], [5.141, 0.207, 16.792], [0.183, 1.19, 21.93], [3.9, 3.912, 18.217], [4.269, 7.444, 14.353], [7.677, 2.653, 15.833], [3.787, 6.29, 21.799], [8.19, 3.566, 14.239], [9.965, 0.346, 13.823], [7.2, 3.858, 21.566], [2.725, 4.091, 19.214], [3.245, 4.83, 14.46], [0.394, 1.926, 14.293], [7.48, 9.122, 15.838], [2.142, 8.94, 18.478], [8.517, 6.962, 17.144], [5.535, 9.628, 14.058], [0.746, 8.364, 18.237]]}, "structure_after_r2SCAN": {"cell_angstrom": [10.5, 10.5, 31.0], "elements": "O Si Si O O O Si O O O O Si O Si Si O Si Si O O O Si Si O O O O O O O O O Si O O O Si Si O O O Si O O O O Si O Si O Si O O O O Si O O Si Si O O Si Si O O Si O Si O O O Hf O O Hf O O Hf O O O Hf Hf Hf O O Hf O O Hf O O Hf O O O Hf O O O O O O Hf Hf O O O O O O O O O O O Hf Hf O O O O O O Hf Hf O O Hf O O Hf Hf Hf O O O O Hf O Hf Hf Hf O O W O P W O O O O O O P O O P O W O O O O O O W O P O O O", "tags": "110111100111101011111011101101111001010000000011000001100111110010010000122122112221122122111222111111122111211212221221112122122211222221111221111111111111111111111111111111", "positions_angstrom": [[1.516, 2.55, 9.864], [1.817, 8.21, 9.628], [0.545, 3.571, 9.07], [0.802, 1.894, 12.374], [10.237, 4.354, 10.231], [7.053, 2.755, 12.218], [7.214, 2.534, 10.633], [4.433, 6.752, 5.483], [5.133, 9.379, 5.979], [9.637, 10.144, 11.132], [4.86, 5.475, 9.715], [9.372, 5.452, 11.02], [7.771, 1.734, 17.393], [8.955, 9.348, 7.119], [7.208, 10.079, 14.5], [5.259, 4.156, 5.539], [0.712, 7.387, 12.071], [7.379, 7.882, 16.734], [2.179, 6.813, 12.487], [5.932, 1.698, 10.169], [8.183, 5.065, 12.003], [8.358, 6.497, 8.373], [3.51, 10.199, 11.368], [4.346, 5.055, 17.139], [2.384, 3.929, 12.022], [4.256, 7.725, 7.92], [8.83, 6.518, 9.923], [10.393, 6.001, 12.166], [6.817, 6.023, 8.297], [10.535, 8.513, 12.984], [6.41, 6.826, 16.055], [3.456, 9.677, 15.207], [5.903, 0.166, 9.673], [9.848, 2.943, 8.095], [9.446, 10.3, 8.333], [8.061, 9.616, 13.2], [4.066, 5.213, 5.917], [2.0, 2.475, 11.44], [5.896, 3.523, 7.949], [5.955, 1.586, 6.024], [10.474, 4.151, 5.806], [6.244, 3.152, 6.403], [1.408, 8.662, 8.156], [2.59, 8.597, 5.916], [10.284, 9.016, 6.194], [8.441, 7.936, 7.693], [7.396, 4.13, 13.026], [8.536, 1.727, 10.142], [6.064, 0.06, 6.637], [7.864, 3.404, 6.217], [1.165, 8.214, 6.623], [2.559, 4.74, 5.469], [1.379, 4.453, 7.972], [7.345, 9.945, 9.796], [3.145, 1.268, 11.517], [1.242, 4.994, 6.421], [0.971, 6.608, 6.452], [2.614, 6.79, 9.579], [9.605, 9.813, 12.728], [8.814, 0.146, 9.824], [4.93, 9.902, 10.679], [7.187, 4.015, 9.982], [9.262, 3.897, 6.881], [3.867, 6.323, 8.71], [2.466, 9.459, 10.402], [5.434, 0.229, 8.137], [4.122, 8.143, 6.322], [0.554, 7.844, 10.538], [6.134, 4.733, 9.01], [9.126, 5.378, 7.523], [7.634, 10.082, 6.48], [3.843, 5.244, 7.516], [5.209, 5.546, 15.219], [5.792, 7.779, 23.674], [5.791, 10.502, 23.48], [3.53, 0.807, 16.451], [9.292, 7.778, 23.672], [7.544, 5.292, 25.435], [6.747, 0.223, 18.164], [7.548, 1.255, 21.854], [9.294, 10.502, 23.481], [0.541, 2.852, 25.485], [9.292, 4.0, 25.062], [9.045, 5.087, 21.333], [9.171, 10.589, 21.3], [4.041, 5.293, 25.435], [9.29, 2.528, 23.672], [4.153, 7.438, 19.915], [4.041, 8.101, 25.487], [7.542, 2.851, 25.49], [0.565, 7.629, 20.1], [5.422, 8.837, 20.505], [5.527, 0.959, 19.564], [9.293, 9.249, 25.064], [0.542, 8.101, 25.486], [0.543, 10.543, 25.437], [7.603, 9.132, 21.837], [2.34, 5.043, 21.31], [2.013, 1.808, 20.031], [5.876, 6.371, 19.804], [9.172, 6.906, 19.65], [7.566, 6.46, 21.744], [3.577, 8.144, 18.017], [0.541, 5.293, 25.435], [2.293, 3.999, 25.062], [7.359, 7.983, 20.237], [2.3, 6.497, 19.978], [6.334, 3.637, 15.86], [7.542, 10.542, 25.437], [4.295, 1.154, 21.802], [9.844, 2.126, 15.625], [9.294, 5.252, 23.478], [4.046, 3.797, 21.496], [2.293, 10.502, 23.48], [5.793, 5.253, 23.479], [5.793, 2.528, 23.674], [3.793, 2.584, 17.529], [5.793, 3.999, 25.062], [7.542, 6.664, 23.961], [0.625, 3.645, 21.006], [6.814, 8.528, 18.115], [0.47, 6.189, 21.696], [2.293, 2.527, 23.672], [10.398, 9.057, 21.129], [4.042, 2.852, 25.488], [4.042, 1.412, 23.963], [5.811, 4.956, 21.348], [7.543, 8.101, 25.489], [2.291, 5.253, 23.479], [2.292, 9.249, 25.063], [9.953, 1.62, 19.79], [7.975, 10.053, 19.658], [0.541, 6.663, 23.961], [5.793, 9.249, 25.064], [0.541, 1.413, 23.962], [2.292, 7.779, 23.67], [4.042, 10.543, 25.438], [2.556, 9.05, 20.018], [2.511, 10.443, 17.871], [3.981, 2.213, 20.193], [0.78, 3.76, 14.069], [7.541, 1.413, 23.963], [4.042, 6.664, 23.961], [6.021, 10.548, 21.444], [8.914, 4.465, 19.386], [7.351, 1.158, 14.845], [1.925, 5.238, 13.57], [8.787, 4.237, 16.748], [4.285, 8.985, 14.138], [9.336, 5.485, 17.953], [2.098, 1.551, 15.065], [3.578, 9.378, 12.793], [0.536, 5.55, 17.947], [5.303, 3.694, 19.153], [1.086, 6.125, 14.768], [6.162, 4.965, 13.611], [0.628, 2.123, 20.596], [5.34, 0.306, 16.77], [0.427, 1.289, 21.887], [4.113, 3.982, 18.173], [4.441, 7.504, 14.323], [7.876, 2.74, 15.843], [4.053, 6.376, 21.754], [8.371, 3.584, 14.194], [10.175, 0.353, 13.824], [7.451, 3.945, 21.52], [2.956, 4.178, 19.179], [3.443, 4.882, 14.42], [0.551, 1.967, 14.29], [7.655, 9.214, 15.812], [2.398, 9.028, 18.471], [8.739, 7.051, 17.073], [5.67, 9.718, 14.058], [1.004, 8.46, 18.216]]}, "run_times": ["melt and quench of 2 cells with the learned potential PET-MAD, 64 runs (174 atoms): 2,220 to 6,675 s each on 4 vCPUs (AMD EPYC, Intel Xeon).", "r²SCAN relaxation, 128 runs (174 atoms): 137 to 687 s each on 16 vCPUs (AMD EPYC, Intel Xeon).", "HSE06 single point, 4 runs (174 atoms): 412 to 804 s each on 16 vCPUs (AMD EPYC, Intel Xeon)."]}